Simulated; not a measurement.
{"subject": "Segregation of Ta to the coincidence interface of Cu(111) with Ti-terminated TiN(111)", "series": ["Guests at the coincidence interface of Cu(111) with Ti-terminated TiN(111), in which the guest changes", "Ta at the interfaces of Cu (fcc), in which the other material or the faces that meet changes"], "method": "Plane-wave PAW r²SCAN, at a cutoff of 510 eV, with no spin–orbit coupling, zero-point energy or entropy. The periodic cell has 147 sites and one guest for every 0.66 nm² of the interface, 8.8 Å from its images. Its size is fixed, and its second interface, whose atoms are held, is 14.7 Å away across the Cu. The learned potential PET-MAD proposed forms at the interface from 19 starts. r²SCAN relaxed 6 of those forms, mostly the likeliest to be lowest. The perfect crystal, in a cell of 108 sites, was searched likewise. The starts had the guest both on sites and in holes, and an atom that it replaces goes to the perfect crystal. A guest beside a vacancy wasn't tried, and a large one may lie lower there. Nor was it tried on the sites of the TiN or inside that, where it may lie lower. Relaxations ran to 0.015 eV/Å, looser than the program's default, on 6 k-points with a Gaussian smearing of 0.25 eV. Each energy is a single point on 35 k-points, at a smearing of 0.15 eV, with a search for lower electronic states, extrapolated to no smearing. In those the program solves a few k-points and interpolates to the rest, which isn't its default, and the search's trials take a coarser mesh. The other cells' meshes are about as dense. The other methods are such single points on r²SCAN's lowest structures, scaled to their own volume of Cu: PBEsol (480 eV, lengths × 0.9964) and RPBE (480 eV, lengths × 1.0269). Neighbours are an element's atoms up to 1.25 times as far as its nearest. A segregation energy is a form's energy less that of the guest's lowest form in the perfect crystal, so a negative one means that the interface binds it. Whether the guest would dissolve or precipitate isn't tested.", "known_errors": "In our tests on 6 cases at interfaces, twice the area moved the lowest segregation energy by 0.04 eV on average (8% of the mean size, and at most 0.11 eV), and the change in the work of separation by 0.07 eV on average (8% of the mean size, and at most 0.18 eV). Harder searches on other potentials found a form over 0.05 eV lower, in the bulk or at the interface, in none of 20 random cases, and on the faces in 4 of 20. None of those tests had a compound wire or SiO2. ", "lab_check": "Too few measurements could be compared to pass or fail our segregation energies at interfaces. Against the only one, a loosely measured enthalpy at Al's interface with Al₂O₃, r²SCAN bound the guest too weakly, by 57% of the measured size.", "clean_interface": {"method": "r²SCAN", "surface_cells_of_wire_and_partner": [4, 3], "angle_between_their_shortest_lattice_vectors_deg": 30.0, "wire_strain_percent": 0, "partner_principal_strains_percent": [-2.4, -2.4], "wire_thickness_A": 14.7, "partner_thickness_A": 9.6, "wire_atoms_in_a_full_layer": 12, "wire_atoms_added_at_the_interface": 0, "wires_outer_layers": [{"atoms": 12, "spacing_from_the_partners_first_layer_A": 2.27}], "pairs_across_the_interface": {"Cu-N": {"shortest_A": 3.52}, "Cu-Ti": {"shortest_A": 2.5, "within_3.5_A": {"pairs_per_nm2": 54.2, "mean_A": 2.87}}}, "work_of_separation_J_m2": 3.65, "work_of_parting_one_layer_within_the_wire_J_m2": 3.0, "found_by": "learned potentials' searches over translations and the number of the wire's atoms, with the lowest forms relaxed in r²SCAN. The orientation and termination were chosen, and the interface was kept sharp."}, "in_the_perfect_crystal": [{"form": "in place of Cu", "r²SCAN": {"site_without_the_guest": {"neighbours": "12 Cu at a mean 2.53 Å", "Voronoi_volume_A3": 11.4}, "guest_to_neighbours_A": {"Cu": [2.59, 2.59, 2.59, 2.59, 2.59, 2.59, 2.59, 2.59, 2.59, 2.59, 2.59, 2.59]}, "guest_Voronoi_volume_A3": 12.3, "largest_move_of_the_host_A": 0.06, "guest_Bader_charge_e": 1.17, "guest_Hirshfeld_moment_muB": 0.0}, "PBEsol": {"guest_Hirshfeld_moment_muB": 0.0}, "RPBE": {"guest_Hirshfeld_moment_muB": 0.0}}], "at_the_interface": [{"form": "in place of Cu, 1.2 Å from the plane (the roomiest site)", "such_places_per_nm2": 13.55, "r²SCAN": {"site_without_the_guest": {"neighbours": "9 Cu at a mean 2.54 Å and 2 Ti at a mean 2.81 Å", "Voronoi_volume_A3": 12.5}, "guest_to_neighbours_A": {"Cu": [2.52, 2.56, 2.61, 2.61, 2.61, 2.61, 2.62, 2.63, 2.63], "Ti": [2.56, 3.17, 3.2]}, "guest_Voronoi_volume_A3": 13.4, "largest_move_of_the_host_A": 0.2, "guest_Bader_charge_e": 0.63, "guest_Hirshfeld_moment_muB": 0.0, "segregation_energy_eV": -0.51}, "PBEsol": {"guest_Hirshfeld_moment_muB": 0.0}, "RPBE": {"guest_Hirshfeld_moment_muB": 0.0}}, {"form": "in place of Cu, 1.1 Å from the plane", "such_places_per_nm2": 4.52, "r²SCAN": {"site_without_the_guest": {"neighbours": "9 Cu at a mean 2.55 Å and 3 Ti at a mean 2.75 Å", "Voronoi_volume_A3": 12.3}, "guest_to_neighbours_A": {"Cu": [2.5, 2.5, 2.5, 2.61, 2.61, 2.62, 2.67, 2.67, 2.68], "Ti": [2.84, 2.85, 2.86]}, "guest_Voronoi_volume_A3": 13.2, "largest_move_of_the_host_A": 0.14, "guest_Bader_charge_e": 0.42, "guest_Hirshfeld_moment_muB": 0.0, "segregation_energy_eV": -0.17}}, {"form": "in place of Cu, 3.2 Å from the plane (the tightest site)", "such_places_per_nm2": 4.52, "r²SCAN": {"site_without_the_guest": {"neighbours": "12 Cu at a mean 2.53 Å", "Voronoi_volume_A3": 11.4}, "guest_to_neighbours_A": {"Cu": [2.56, 2.56, 2.56, 2.6, 2.6, 2.6, 2.6, 2.6, 2.6, 2.6, 2.6, 2.61]}, "guest_Voronoi_volume_A3": 12.3, "largest_move_of_the_host_A": 0.1, "guest_Bader_charge_e": 1.16, "guest_Hirshfeld_moment_muB": 0.0, "segregation_energy_eV": -0.16}}, {"form": "in place of Cu, 3.2 Å from the plane", "such_places_per_nm2": 13.55, "r²SCAN": {"site_without_the_guest": {"neighbours": "12 Cu at a mean 2.54 Å", "Voronoi_volume_A3": 11.5}, "guest_to_neighbours_A": {"Cu": [2.57, 2.57, 2.58, 2.58, 2.58, 2.58, 2.6, 2.61, 2.61, 2.61, 2.62, 2.63]}, "guest_Voronoi_volume_A3": 12.4, "largest_move_of_the_host_A": 0.19, "guest_Bader_charge_e": 1.16, "guest_Hirshfeld_moment_muB": 0.0, "segregation_energy_eV": -0.03}}, {"form": "interstitial, 1.3 Å from the plane", "such_places_per_nm2": 4.52, "r²SCAN": {"nearest_site_of_the_clean_cell_A": 1.45, "guest_to_neighbours_A": {"Cu": [2.41, 2.46, 2.47, 2.47, 2.59, 2.6, 2.6], "Ti": [2.96, 2.97, 2.97]}, "guest_Voronoi_volume_A3": 13.5, "largest_move_of_the_host_A": 1.03, "guest_Bader_charge_e": 0.77, "guest_Hirshfeld_moment_muB": 0.0, "segregation_energy_eV": 0.86}}, {"form": "near a site of Cu, whose atom it has pushed into a hole, 1.2 Å from the plane", "such_places_per_nm2": 13.55, "r²SCAN": {"site_without_the_guest": {"neighbours": "9 Cu at a mean 2.54 Å and 2 Ti at a mean 2.81 Å", "Voronoi_volume_A3": 12.5}, "guest_off_that_site_A": 0.94, "guest_to_neighbours_A": {"Cu": [2.43, 2.44, 2.45, 2.48, 2.49, 2.6, 2.68, 2.71, 2.87], "Ti": [2.74, 2.89, 3.39]}, "guest_Voronoi_volume_A3": 12.9, "largest_move_of_the_host_but_for_the_pushed_atom_A": 0.92, "guest_Bader_charge_e": 0.67, "guest_Hirshfeld_moment_muB": 0.0, "segregation_energy_eV": 1.01}}], "lowest_form": {"segregation_energy_eV": {"r²SCAN": -0.51, "PBEsol": -0.42, "RPBE": -0.51}, "agreement": "The methods agree on the sign. In r²SCAN, PBEsol and RPBE the interface binds the guest. They span 0.09 eV, or 18% of the largest."}, "cohesion": {"method": "The cell is parted between its two materials by 13 Å of vacuum, with a dipole correction, and relaxed. The change in the work of separation is the guest's energy on the faces less that in its lowest form at the interface (Rice and Wang's measure), so a positive one strengthens it and a negative one embrittles it. This is ideal brittle parting, with no plasticity, and it matters only as far as the guest gathers there. r²SCAN relaxed 3 of the potential's forms on the faces. The two materials stay joined at the cell's second interface.", "lab_check": "This sort missed its lab check, of the sign of a guest's effect on adhesion. With the guest in the lowest form that counted on either face, r²SCAN (in some cases r²SCAN+rVV10) had the right sign in 12 of 13 cases where it lowers a measured adhesion, and in 6 of 11 where it raises one (3 of 11 before we found values on oxides' faces unsound, and stopped counting them). With the guest kept on the wire's face those were 9 of 13 and 9 of 11. Most of the measurements are loose, and a bare face can be far more reactive than a real one.", "doubts": ["Some of these results are doubtful; see the notes after them."], "with_the_guest_on_the_face_of_the_wire": {"form": "in place of Cu, 1.9 Å beneath the outermost plane of the face of Cu", "r²SCAN": {"site_without_the_guest": {"neighbours": "12 Cu at a mean 2.52 Å", "Voronoi_volume_A3": 11.3}, "guest_to_neighbours_A": {"Cu": [2.55, 2.55, 2.55, 2.58, 2.58, 2.58, 2.58, 2.58, 2.58, 2.66, 2.66, 2.66]}, "guest_Voronoi_volume_A3": 12.3, "largest_move_of_the_host_A": 0.2, "guest_Bader_charge_e": 1.21, "guest_Hirshfeld_moment_muB": 0.0, "change_in_work_function_eV": -0.02, "segregation_energy_eV": -0.01}, "PBEsol": {"guest_Hirshfeld_moment_muB": 0.0}, "RPBE": {"guest_Hirshfeld_moment_muB": 0.0}, "change_in_work_of_separation_eV_per_guest": {"r²SCAN": 0.5, "PBEsol": 0.41, "RPBE": 0.5}, "at_this_coverage": {"r²SCAN": {"J_m2": 0.12, "percent_of_the_clean_work": 3.3}}, "agreement": "The methods agree on the sign. In r²SCAN, PBEsol and RPBE it raises the work of separation of the interface. They span 0.09 eV, or 18% of the largest."}, "with_the_guest_on_the_face_of_the_other_material": {"form": "added, 2.0 Å beyond the outermost plane of the face of TiN", "r²SCAN": {"guest_to_neighbours_A": {"Ti": [2.61, 2.61, 2.61]}, "largest_move_of_the_host_A": 0.05, "guest_Bader_charge_e": -0.74, "guest_Hirshfeld_moment_muB": 1.82, "change_in_work_function_eV": -0.79, "segregation_energy_eV": 0.87}, "PBEsol": {"guest_Hirshfeld_moment_muB": 1.55}, "RPBE": {"guest_Hirshfeld_moment_muB": 1.76}, "change_in_work_of_separation_eV_per_guest": {"r²SCAN": 1.38, "PBEsol": 1.71, "RPBE": 1.51}, "at_this_coverage": {"r²SCAN": {"J_m2": 0.33, "percent_of_the_clean_work": 9.1}}, "agreement": "The methods agree on the sign. In r²SCAN, PBEsol and RPBE it raises the work of this parting, which isn't the easiest. They span 0.33 eV, or 19% of the largest."}, "notes_on_the_results": {"doubts": ["In r²SCAN, PBEsol and RPBE, on the faces, the cell without the guest is magnetic, and the guest can change its moments.", "The clean Cu parts more easily within itself, so this isn't where the joint would break, and its own atoms may also gain by staying on the other face."]}}, "structure": {"about": "The lowest form at the interface, relaxed in r²SCAN, in Å, from the guest outwards. The interface is normal to z.", "cell": [[7.585, 4.379, 0.0], [-7.585, 4.379, 0.0], [0.0, 0.0, 24.258]], "atoms": "Ta 0.00 0.00 0.00; Cu 2.52 0.00 0.09; Cu 1.22 0.74 -2.12; Ti -0.87 -0.06 2.41; Cu 1.16 2.33 0.02; Cu -1.51 2.13 0.01; Cu -1.46 -2.17 0.01; Cu 1.10 -2.37 0.01; Cu -0.10 -1.53 -2.12; Cu -1.38 0.71 -2.12; Cu -2.63 -0.02 0.12; Ti 1.69 1.36 2.30; Ti 1.69 -1.46 2.30; Cu 2.39 -1.47 -2.04; Cu -0.12 2.88 -2.04; N 0.85 -0.05 3.52; Cu -2.63 -1.46 -2.06; Ti -0.80 2.88 2.30; Ti -0.81 -2.99 2.30; N -1.68 1.43 3.49; Cu 3.60 -2.12 0.04; N -1.68 -1.54 3.49; Cu 3.63 2.10 0.01; Ti -3.34 1.39 2.31; Cu 3.72 0.70 -2.07; Ti -3.34 -1.49 2.31; Cu 2.45 2.90 -2.09; Cu 1.19 -0.76 -4.15; Cu -0.07 1.43 -4.15; Cu -1.34 -0.76 -4.15; Cu -3.86 0.74 -2.06; N 0.86 2.86 3.46; N 0.86 -2.96 3.46; Ti 4.20 -0.06 2.30; Ti 0.01 1.42 4.70; Ti 0.01 -1.52 4.71; Cu -5.02 -0.01 -0.01; N 3.38 1.41 3.46; Cu 2.48 1.44 -4.15; Cu 5.07 -0.01 -0.02; N 3.38 -1.52 3.46; Cu -0.06 -2.97 -4.16; Cu -2.61 1.44 -4.16; Ti 2.54 -0.05 4.70; Ti -2.53 -0.05 4.71; N -4.21 -0.05 3.46; Cu 4.94 -1.48 -2.08; Cu 3.71 -0.76 -4.13; Cu 1.18 3.61 -4.13; Cu 2.45 -2.95 -4.11; Cu -3.86 -0.75 -4.13; N -0.84 -0.05 5.97; Ti 2.53 2.87 4.68; Ti -2.52 2.87 4.69; Cu -0.06 -0.03 -6.20; Ti -5.92 -0.06 2.30; N 1.69 1.41 5.96; Ti 0.01 4.33 4.69; N 1.69 -1.51 5.96; Cu 6.26 0.71 -2.08; Cu 4.99 1.44 -4.13; Cu 2.47 -0.03 -6.20; Cu 1.21 2.16 -6.20; N -0.84 2.87 5.96; Cu 1.21 -2.23 -6.19; Cu -1.32 2.16 -6.20; Cu -1.32 -2.23 -6.19; Cu -2.59 -0.03 -6.20; N -0.84 -2.97 5.96; Cu -6.40 0.65 -2.07; N 5.90 -0.06 3.45; N -3.37 1.41 5.96; N -3.37 -1.51 5.96; Ti -5.05 1.41 4.68; Ti 5.06 1.40 4.69; Ti 0.84 -0.05 7.23; N 4.21 -0.05 5.96; Cu 7.48 -0.04 0.10; Cu 6.24 -0.76 -4.12; Cu 3.74 2.16 -6.20; Ti -1.68 1.42 7.24; Cu -0.06 4.34 -6.20; Cu 3.73 -2.22 -6.20; Ti -1.69 -1.52 7.24; Ti 0.84 2.87 7.23; Ti 0.84 -2.97 7.23; Cu 5.00 -0.04 -6.19; Cu -5.12 -0.03 -6.18; Ti 3.37 1.42 7.23; Ti 3.37 -1.52 7.23; Cu 1.22 0.69 -8.25; Ti -4.22 -0.05 7.23; N -5.90 -0.05 5.96; Cu -1.31 0.70 -8.25; Cu -0.04 -1.50 -8.26; N 0.00 1.41 8.47; N 0.00 -1.51 8.47; Cu -0.03 2.88 -8.25; Cu 2.49 -1.50 -8.25; Cu -2.56 -1.50 -8.25; N 2.53 -0.05 8.42; N -2.53 -0.05 8.42; Cu 3.75 0.70 -8.25; Cu 2.49 2.88 -8.26; Cu -2.57 2.88 -8.26; Cu -3.84 0.69 -8.25; N 2.53 2.87 8.47; N -2.53 2.87 8.47; Ti 5.89 -0.05 7.23; N 0.00 4.33 8.42; Ti -0.88 -0.05 9.61; Ti 1.70 1.38 9.61; Ti 1.70 -1.48 9.61; N 5.05 1.41 8.47; N -5.06 1.41 8.47; Ti -0.83 2.90 9.61; Ti -0.83 -3.00 9.61; Ti -3.36 1.38 9.61; Ti -3.36 -1.48 9.61; Cu 6.28 0.69 -8.25; Cu -0.02 1.42 -10.31; Cu -1.28 -0.74 -10.31; Cu 1.26 -0.80 -10.31; Cu -6.36 0.69 -8.25; Ti 4.18 -0.05 9.61; Cu 2.48 1.41 -10.31; Cu -2.58 1.41 -10.31; Cu -0.05 -2.97 -10.31; Cu -1.27 3.58 -10.31; Cu 1.25 3.64 -10.31; Cu 3.78 -0.74 -10.31; Cu -3.79 -0.80 -10.31; Ti -5.93 -0.05 9.61; Cu 5.03 1.42 -10.30; Cu -5.08 1.42 -10.30; Cu 0.13 -0.05 11.89; Cu 2.53 -0.05 11.82; Cu -2.53 -0.05 11.82; Cu -1.33 2.02 11.89; Cu -1.34 -2.12 11.89; Cu 1.19 2.26 11.89; Cu 1.20 -2.36 11.89; Cu 0.00 4.33 11.82; Cu 3.72 2.02 11.89; Cu 3.72 -2.12 11.89; Cu -4.92 -0.05 11.89; Cu 5.19 -0.05 11.89"}, "run_times": ["relaxations with the learned potential PET-MAD, which propose the guest's sites, 3 runs (108 to 147 atoms): 127 to 188 s each on 16 vCPUs (AMD EPYC, Intel Xeon).", "r²SCAN relaxation, 8 runs (108 to 147 atoms): 95 to 3,846 s each on 8 vCPUs (AMD EPYC, Intel Xeon).", "r²SCAN single point, with a search for lower electronic states, in the DFT code, 3 runs (108 to 147 atoms): 36 to 212 s each on one H200.", "r²SCAN single point, with a search for lower electronic states, in the DFT code (108 atoms): 426 s on 16 vCPUs (AMD EPYC).", "PBEsol stresses of the perfect crystal, for its lattice, in the DFT code (1 atoms): 4 s on 16 vCPUs (AMD EPYC).", "PBEsol single point, with a search for lower electronic states, in the DFT code (108 atoms): 577 s on 16 vCPUs (Intel Xeon).", "PBEsol single point, with a search for lower electronic states, in the DFT code, 3 runs (108 to 147 atoms): 22 to 71 s each on one H200.", "RPBE stresses of the perfect crystal, for its lattice, in the DFT code (1 atoms): 5 s on 16 vCPUs (AMD EPYC).", "RPBE single point, with a search for lower electronic states, in the DFT code (108 atoms): 306 s on 16 vCPUs (AMD EPYC).", "RPBE single point, with a search for lower electronic states, in the DFT code, 5 runs (108 to 148 atoms): 30 to 98 s each on one H100.", "r²SCAN relaxation, 5 runs (147 to 148 atoms): 672 to 1,233 s each on 16 vCPUs (AMD EPYC, Intel Xeon).", "r²SCAN relaxation, in which at least one calculation stopped for want of memory: 367 s on 16 vCPUs (AMD EPYC).", "r²SCAN relaxation (147 atoms): 420 s on 32 vCPUs (AMD EPYC).", "r²SCAN single point, with a search for lower electronic states, in the DFT code, 10 runs (147 to 148 atoms): 36 to 239 s each on one H100.", "PBEsol single point, with a search for lower electronic states, in the DFT code, 4 runs (147 to 148 atoms): 33 to 77 s each on one H100.", "RPBE single point, with a search for lower electronic states, in the DFT code, 2 runs (147 atoms): 28 to 65 s each on one H200.", "r²SCAN relaxation, 6 runs (147 to 148 atoms): 27 to 54 s each on one H100."]}